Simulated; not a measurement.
{"formula": "Zr6O", "space_group": "P-31m", "property": "phonon spectrum", "method": {"name": "harmonic phonons by finite displacements in r²SCAN", "program": "The DFT code for the forces and phonopy 4.13 for the interpolation, with our own scripts for the force constants and sums", "known_error": "In our tests on crystals that r²SCAN makes metals without moments, the entropy at 298 K was typically 2% from the measured one and at worst 13% too low (13 crystals), the highest optical frequency at Γ, without any longitudinal shift, typically 4% and at worst 14% (14), and the zone's boundary wasn't tested."}, "notes": ["The force constants are from frozen waves at 6 distinct wavevectors, on a superlattice that is at least 11 Å across.", "The electrons are smeared by 0.15 eV, which weakens any anomaly that comes from the Fermi surface.", "The sums over the modes are given whether or not the crystal survives to each temperature, and leave out anharmonicity, thermal expansion and the electrons' part.", "The k-points can move a metal's low modes far: in our tests a denser mesh raised one by half in one metal, and made a large imaginary one real in another.", "An instability that the Fermi surface causes between the calculated wavevectors could be missed, as could a weak one to a uniform strain.", "The Debye temperature is that of a Debye spectrum with the same mean frequency, and can lie far from the usual one, which rests on the sound waves.", "The dispersion's lines are in the reciprocal axes of the conventional cell, and run from Γ up to the wave that doubles the primitive cell. A point with * is interpolated, which is least sure for the lowest branches, and can make a real mode imaginary."], "caution": "The crystal's structure or ground state is in some doubt; see the notes after the results.", "structure": {"cell": {"a": 5.649, "c": 5.183}, "sites": [["Zr", "6k", 0.3303, 0, 0.2535], ["O", "1a", 0, 0, 0]], "relaxed_in": "r²SCAN", "starting_structure": "a calculated one, made by putting other elements into a structure from the Materials Project or the Crystallography Open Database and relaxing it with the learned potential PET-OMat"}, "values": {"has_imaginary_modes": false, "highest_frequency_cm-1": 406, "optical_frequencies_at_gamma_cm-1": [98, 98, 144, 144, 147, 147, 160, 160, 162, 175, 175, 178, 195, 201, 245, 398, 398, 400], "frequencies_at_zone_boundary_cm-1": {"A": [72, 72, 79, 79, 94, 94, 131, 131, 143, 159, 169, 187, 191, 191, 208, 208, 214, 228, 404, 404, 405], "M": [83, 87, 93, 98, 108, 114, 138, 146, 154, 160, 163, 163, 174, 177, 184, 186, 199, 220, 395, 397, 399], "L": [93, 98, 105, 109, 122, 136, 139, 143, 155, 155, 156, 167, 169, 182, 190, 192, 205, 231, 397, 403, 406]}, "dispersion_cm-1": {"(ζ, 0, 0)": {"ζ = 0": [0, 0, 0, 98, 98, 144, 144, 147, 147, 160, 160, 162, 175, 175, 178, 195, 201, 245, 398, 398, 400], "ζ = 1/8*": [22, 27, 44, 102, 104, 140, 141, 141, 146, 152, 162, 170, 174, 175, 179, 197, 199, 242, 398, 398, 399], "ζ = 1/4*": [46, 53, 80, 109, 111, 126, 136, 139, 145, 149, 161, 167, 176, 178, 182, 195, 200, 234, 397, 397, 399], "ζ = 3/8*": [69, 75, 97, 100, 112, 117, 142, 143, 148, 152, 157, 165, 176, 179, 184, 188, 199, 225, 395, 397, 399], "ζ = 1/2": [83, 87, 93, 98, 108, 114, 138, 146, 154, 160, 163, 163, 174, 177, 184, 186, 199, 220, 395, 397, 399]}, "(ζ, ζ, 0)": {"ζ = 0": [0, 0, 0, 98, 98, 144, 144, 147, 147, 160, 160, 162, 175, 175, 178, 195, 201, 245, 398, 398, 400], "ζ = 1/6*": [55, 55, 94, 106, 111, 122, 136, 143, 145, 151, 160, 168, 172, 180, 182, 194, 200, 231, 396, 398, 398], "ζ = 1/4*": [73, 78, 90, 100, 118, 121, 142, 146, 149, 157, 160, 170, 173, 173, 184, 190, 196, 220, 395, 398, 398], "ζ = 1/3*": [74, 87, 87, 93, 120, 120, 149, 149, 150, 162, 162, 168, 168, 185, 186, 186, 187, 215, 395, 397, 397], "ζ = 1/2": [83, 87, 93, 98, 108, 114, 138, 146, 154, 160, 163, 163, 174, 177, 184, 186, 199, 220, 395, 397, 399]}, "(0, 0, ζ)": {"ζ = 0": [0, 0, 0, 98, 98, 144, 144, 147, 147, 160, 160, 162, 175, 175, 178, 195, 201, 245, 398, 398, 400], "ζ = 1/8*": [22, 22, 44, 96, 96, 136, 136, 143, 143, 163, 167, 167, 176, 179, 179, 197, 198, 243, 399, 399, 401], "ζ = 1/4": [43, 43, 87, 92, 92, 118, 118, 138, 138, 165, 172, 177, 177, 191, 191, 193, 203, 238, 402, 402, 403], "ζ = 3/8*": [61, 61, 86, 86, 102, 102, 124, 133, 133, 166, 168, 187, 187, 189, 203, 203, 210, 232, 404, 404, 404], "ζ = 1/2": [72, 72, 79, 79, 94, 94, 131, 131, 143, 159, 169, 187, 191, 191, 208, 208, 214, 228, 404, 404, 405]}}, "density_of_states": {"bin_width_cm-1": 25, "percent_of_modes": [0, 1, 3, 10, 13, 15, 19, 17, 5, 3, 0, 0, 0, 0, 0, 7, 7]}, "mean_frequency_cm-1": 184, "mean_frequency_by_element_cm-1": {"Zr": 150, "O": 386}, "debye_temperature_of_the_mean_frequency_K": 353, "widest_gap_cm-1": 150, "branch_groups": [{"branches": 18, "range_cm-1": [0, 245], "kinetic_energy_percent": {"Zr": 99}}, {"branches": 3, "range_cm-1": [395, 406], "kinetic_energy_percent": {"O": 94}}], "zero_point_energy_meV_per_atom": 34.2, "vibrational_free_energy_meV_per_atom": {"50 K": 34, "100 K": 31, "200 K": 13, "298 K": -15, "600 K": -144, "1000 K": -373}, "vibrational_entropy_J_per_K_mol_atoms": {"50 K": 2.6, "100 K": 10.2, "200 K": 23.0, "298 K": 31.9, "600 K": 48.6, "1000 K": 61.1}, "isochoric_heat_capacity_J_per_K_mol_atoms": {"50 K": 6.5, "100 K": 15.1, "200 K": 21.2, "298 K": 23.1, "600 K": 24.4, "1000 K": 24.8}, "isochoric_specific_heat_at_298_K_J_per_g_K": 0.287, "mean_on_site_force_constant_N_per_m": {"Zr": 134, "O": 144}, "rms_displacement_along_one_axis_at_298_K_Å": {"Zr": 0.074, "O": 0.075}, "rms_displacement_along_one_axis_at_0_K_Å": {"Zr": 0.037, "O": 0.054}, "rms_displacement_by_axis_at_298_K_Å": {"Zr": {"c": 0.072, "perpendicular to c": 0.075}, "O": {"c": 0.075, "perpendicular to c": 0.075}}}, "ground_state": {"method": "r²SCAN", "program": "dft", "energy_above_hull_meV_per_atom": 15, "magnetic_order": "none"}, "notes_on_the_results": {"notes": ["The zone's boundary is listed only where a wave doubles the cell. The softest mode there has 98% of its kinetic energy on Zr, and moves the atoms mostly perpendicular to c. Zr moves furthest.", "The remaining notes are on the crystal's structure and ground state.", "The crystal lies 15 meV per atom above another structure of this formula, one built by analogy with a form of Ti₆O, in space group P-31c."]}, "run_times": {"this_property": ["r²SCAN single point (7 atoms, 768 k-points): 12 s on 4 vCPUs (AMD EPYC).", "r²SCAN single point, 32 runs: from 17 s (7 atoms, 768 k-points) to 2.6 min (28 atoms, 192 k-points) on 16 vCPUs, summing to 30 min.", "phonopy, phonon spectrum and thermal properties from given force constants (7 atoms): 1 s on 4 vCPUs (AMD EPYC).", "phonopy, phonon density of states from given force constants (7 atoms): 2 s on 4 vCPUs (AMD EPYC).", "phonopy, phonon dispersion from given force constants (7 atoms): 2 s on 4 vCPUs (AMD EPYC).", "Together these used 8.1 vCPU-hours."]}}